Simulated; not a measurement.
{"formula": "La6CoRu", "space_group": "R-3", "property": "relaxed structure and formation energy", "method": {"name": "r²SCAN", "program": "dft", "known_error": "On alloys and other crystals with few anions or none in our tests, it missed measured formation enthalpies by 0.05 eV per atom and volumes by 1.5% on average. Its competing phases and elements may have used any of our builds. Put on one zero, their energies agreed within 0.13 meV per atom in nine of ten, but about one magnetic run in fifty ended in another state."}, "notes": ["A learned potential took the relaxation's first steps, and DFT finished it. No distortion of lower symmetry was looked for, except any that an order of spins or orbitals brings, so the crystal may be unstable against one.", "The hull is built from a list of measured and predicted phases of these elements, in the same method. Most of those were relaxed by a learned potential and then loosely by DFT, which in a few left the potential's cell as it was.", "In our tests the cohesive energies of 22 transition metals missed by 0.4 eV per atom on average, and a compound carries its elements' errors in proportion.", "The states at the Fermi level are averaged over about 0.1 eV.", "The formation energy is relative to double hcp La, ferromagnetic fcc Co (lower in r²SCAN than its usual form) and hcp Ru.", "Our list of phases has no other structure of this formula, so none was compared.", "r²SCAN puts the magnetic metals Cr, Fe and Co too low in energy beside many of their compounds, so one that has been made can seem unstable, most of all where that element is among its competing phases. In our tests, the formation energies of CoSb, Co₂P, Zr₂Co, HfCo₂, FeGe, FeSi and Cr₃Si lay about 0.1 to 0.2 eV per atom above measured ones, but those of Pt's alloys with Cr or Fe (CrPt₃, FePt, FePt₃ and Fe₃Pt) lay about as far below."], "structure": {"cell": {"a": 6.856, "c": 19.859}, "sites": [["La", "18f", 0.0036, 0.3294, 0.0826], ["Co", "3a", 0, 0, 0], ["Ru", "3b", 0, 0, 0.5]], "relaxed_in": "r²SCAN", "before_relaxation": {"source": "a calculated one from the Alexandria database", "space_group": "R-3", "cell": {"a": 6.857, "c": 19.823}, "sites": [["La", "18f", 0.0009, 0.3292, 0.0826], ["Co", "3a", 0, 0, 0], ["Ru", "3b", 0, 0, 0.5]]}}, "values": {"formation_energy_eV_per_atom": -0.096, "energy_above_hull_meV_per_atom": 79, "cohesive_energy_eV_per_atom": 4.42, "band_gap_eV": 0.0, "states_at_fermi_level_per_eV_per_atom": 0.89, "unenhanced_sommerfeld_coefficient_mJ_per_K2_per_mol_of_atoms": 2.09, "density_g_per_cm3": 6.12, "volume_Å3_per_atom": 33.68, "magnetic_order": "none", "dimensions_of_bonding": 3, "is_polar": false, "nearest_neighbours_Å": {"La–Co": 2.78, "La–Ru": 2.83}, "neighbours": {"La": "1 Co at 2.78 Å, 1 Ru at 2.83 Å (Co–La–Ru 134°) and 12 La at 3.89 to 4.05 Å", "Co": "6 La at 2.78 Å [octahedron]", "Ru": "6 La at 2.83 Å [octahedron]"}, "lowest_mixture_of_other_formulas": [{"formula": "La4Ru", "space_group": "I4_1/amd", "share_of_atoms": 0.625, "formation_energy_eV_per_atom": -0.244, "structure_is_from": "Alexandria"}, {"formula": "La4Co", "space_group": "I4_1/amd", "share_of_atoms": 0.208, "formation_energy_eV_per_atom": -0.05, "structure_is_from": "Alexandria"}, {"formula": "LaCo", "space_group": "P6_3/mmc", "share_of_atoms": 0.167, "formation_energy_eV_per_atom": -0.07, "structure_is_from": "our own calculations"}], "energy_above_that_mixture_meV_per_atom": 79}, "notes_on_the_results": {"notes": ["No lower state came from starting with parallel or opposed spins."]}, "run_times": {"relaxation_and_ground_state": ["The learned potential PET-OMat, first guess at the structure, which DFT may not use (8 atoms): 10 s on 4 vCPUs (AMD EPYC).", "r²SCAN single point, 8 runs (8 atoms): from 7 s (5×5×5 k-mesh, light settings) to 43 s (5×5×5 k-mesh, spin-polarised, light settings) on 4 vCPUs (AMD EPYC), summing to 3.3 min.", "r²SCAN single point, 2 runs (8 atoms): 13 s (432 k-points) and 20 s (5×5×5 k-mesh, spin-polarised, light settings) on 16 vCPUs (AMD EPYC).", "r²SCAN relaxation (8 atoms, 196 k-points, 5 steps): 13 s on 16 vCPUs (AMD EPYC).", "r²SCAN single point with band energies (8 atoms, 196 k-points, bands at 138 k-points): 17 s on 16 vCPUs (AMD EPYC).", "Together these used 31 vCPU-minutes."]}}